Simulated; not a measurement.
{"film": "amorphous InGaZnO₄ of low density (4.75 g/cm³)", "defect": "one F in place of an O", "series": "F atoms in place of O in amorphous InGaZnO₄ of low density (4.75 g/cm³), from site to site", "method": "Plane-wave PAW DFT in our DFT code, at the one k-point (¼, ¼, ¼) and at the film's own fixed lattice. r²SCAN found the structures, with the middle of a smooth cutoff at 330 eV in the searches and then at 540 eV. HSE06, DD-PBE0 and HISS are single points at those structures, at 510 eV. DD-PBE0 has 1/ε∞ = 0.337 of exact exchange, by the film's calculated ε∞, and HISS is a double range-separated hybrid. An even number of electrons was relaxed without spin, and then tested for a lower magnetic state in r²SCAN, but not in the hybrids. \"HSE06, relaxed\" is no single point, but has each structure converged again in HSE06. At each charge DFT relaxed starting structures about the site. Where a first round of those gave a form of the wanted sort, with an even number of electrons, a learned potential proposed more. The lowest form of that sort was taken, which needn't be the lowest in the cell. Where hops were searched, it then settled, step by step, into any lower minimum that it reaches with its charge kept, either over less than 0.2 eV or, if that minimum is no hop away, by a way no higher than its lowest hop. The film wasn't annealed about it. At +1 it's the ion F⁻ at the chosen O's site, or within 2.5 Å of it. At −1, r²SCAN searched for a form that traps two further electrons on metals, of which one lies within 4.2 Å of that site or of the ion. Where there is none, or the level (+1/−1) lies over the conduction edge, it's a shallow donor as far as this search shows, and any such trap is at most metastable. Its starts had the ion at or beside its site, so that form and level are for an ion that has had no time to diffuse away. Parting into a neutral vacancy and a distant ion is often lower, and is estimated apart, where both were calculated. That adds the vacancy's formation energy to that of the added ion that is its cell's lowest in r²SCAN, with no interaction or barrier. Charge 0 wasn't searched, since all three traps of one electron that we tested gave it to the band in a larger cell. A formation energy has the Fermi level at the same method's conduction edge, counts F from ½F₂ and O from ½O₂ at rest, and has Kumagai and Oba's correction for a charge's images. A level (q/q′) is the Fermi level at which those charges' lowest forms tie. Unless they say otherwise, levels are counted from the same method's conduction edge in the perfect cell, with its atoms at rest, so a positive one is in the band. The valence edge is that cell's highest filled level, and a level under it means that the holes would rather be in the band. Two charges' forms may lie at different places, and what is calculated from both then includes the energy of that move. The edges are from a 2×2×2 mesh through Γ. Electrons that spread over more than a quarter of the atoms are the band's, and give no value. Atoms' charges and spins, lengths and harmonic wavenumbers are r²SCAN's, the last with all but the defect's own atoms held. A free energy adds the ideal gases, those atoms' modes and an O₂'s spin states, less the chosen O's three modes for each O of the film that those atoms include or replace, and no other change in the film's vibrations or edges. To see whether the glass itself had relaxed, each of r²SCAN's forms was undone and relaxed, which can miss a gain. A form one hop away wasn't, and may include one. It's the end of a hop that was recorded, and others may end lower. In, Ga and Zn count as bonded to O, F or N within 2.65, 2.35 and 2.5 Å, and to Cl within 0.35 more. Two anions are bonded within 2.1 Å, or 2.3 with Cl. A metal's count of O leaves out an added O₂. Its bond to O is broken or made if it passes that length by 0.15 Å on both sides. Coordinates are in Å from the middle of the defect's anions, or from the O that has most of a lone hole, as are a form's distances to the chosen site and to other forms. The film's change leaves out any atom that is added or taken out, with its bonds.", "film's_making": "The film is modelled by 8 cubic, periodic and stoichiometric cells of 168 atoms, with no surface and no hydrogen of their own. A learned potential cooled each from a melt, at 10 K/ps from 1,900 to 700 K, in a swollen box that it then released, which left it less dense, with wider voids. r²SCAN relaxed the cells to zero pressure, though a cube keeps a shear stress of about 1 GPa, and aged them: it put a vacancy (neutral, and +2) or a proton at each O, or a hydride beside each metal atom, relaxed, undid that and relaxed again, and kept any form that was over 0.04 eV lower with no O–O or metal–metal bond. A wider search can still find lower ones. A sputtered or ALD film isn't made so, and its structure may differ.", "known_errors": "At 30 sites of ten such defects in three compositions, r²SCAN's search was repeated with up to twice the starts and other random shakes. Of their 55 forms, 51 kept their energy within 0.05 eV. The other four differed by 0.3 to 0.5 eV (20 to 35% of r²SCAN's mean gap), two each way, so a search can miss a lower form. The two that fell were among the five traps beside F or Cl, so the level (+1/−1) may well be too high, there by 0.15 eV. In cells four times as large, relaxed again in r²SCAN at the lower cutoff and with no new search, 55 formation energies moved by 0.13 eV, and 39 levels by 0.12 (root mean squares; both about 9% of that gap). Those of charged added O, of two holes and of two trapped electrons moved by up to 0.5. At the same structures, 16 r²SCAN levels differed in VASP by 0.04 eV, and 47 formation energies by 0.08 (root mean squares; 3 and 6% of that gap). From each method's conduction edge, 27 two-electron levels of added O, and of N, F or Cl in an O's place, lay on average 0.60 eV higher in r²SCAN than in the RPA with G₀W₀'s edge, and 0.42 higher in HSE06 (20 and 14% of G₀W₀'s gap). DD-PBE0's and HISS's differed from the RPA's by 2 and 4% of it (root mean squares).", "lab_check": "No energy or level of this defect in an amorphous film was compared with a measurement, so those and their trends with composition are unchecked. In crystals, the enthalpies of making ZnF₂ and GaF₃ from their metals' oxides and F₂, with O₂ given off, were compared with measured ones, at 298 K and with r²SCAN's harmonic modes. HSE06's were 2.5% off (0.05 eV for each F; a root mean square), within our bar of 0.2 eV, r²SCAN's and DD-PBE0's 3%, and HISS's 6%. In crystalline In₂O₃ and ZnO, r²SCAN's search found no form that traps further electrons. That agrees with measured films of In₂O₃ and (Mg,Zn)O, in which F is a shallow donor, though most of their F gives no carrier. HSE06's gap of amorphous InGaZnO₄ is 21% under measured ones, and DD-PBE0's and HISS's are 8 to 9% over.", "cell": {"atoms": "In24 Ga24 Zn24 O96", "side_Å": 13.74, "film's_density_g/cm³": 4.75}, "site": "cell 7, site 148 (InGaZn), an O that was chosen at random, apart from its cell's others", "that_O_in_the_perfect_film": {"its_metals_(and_how_many_O_each_has)": "Ga at 1.83 Å (4 O), Zn at 2.00 Å (4 O), In at 2.06 Å (5 O)", "Bader_charge_e": -1.28, "electron's_potential_energy_over_the_mean_at_O_eV": -0.08, "atoms_within_3.5_Å_of_it_xyz": "O 0.00 0.00 0.00; Ga -1.72 -0.63 -0.11; Zn 1.44 -0.35 1.34; In 1.26 0.48 -1.56; O 0.47 -1.90 2.19; O -1.67 -2.44 0.46; O -2.38 -0.27 -1.82; Ga 0.11 -2.96 0.68; O 2.45 1.76 -0.37; O 1.07 -2.81 -0.86; O -0.02 -0.77 -3.15; O 1.76 1.03 2.63; O -3.28 0.02 0.63; O 3.09 -1.19 0.81"}, "cell's_gap_eV": {"r²SCAN": 1.6, "HSE06": 2.69, "DD-PBE0": 4.22, "HISS": 3.55, "HSE06, relaxed": 2.76}, "calculated_static_permittivity_in_the_correction": 8.0, "charges": [{"charge": "+1", "starting_structures": "26", "it_is": "a fluoride ion", "its_anions": [{"atom": "F", "its_metals_(and_how_many_O_each_has)": "Ga at 1.91 Å (3 O), In at 2.21 Å (4 O)", "Bader_charge_e": -0.78}], "from_the_chosen_site_Å": 0.16, "film's_change": {"furthest_move": "Zn by 0.39 Å", "bonds_broken": "1 Ga–O"}, "atoms_within_3.5_Å_xyz": "F 0.00 0.00 0.00; Ga -1.74 -0.78 -0.09; In 1.48 0.37 -1.60; Zn 1.89 -0.55 1.60; O -2.28 -0.27 -1.77; O 0.62 -1.88 2.19; O -1.52 -2.51 0.49; O 0.12 -0.88 -2.87; O 2.54 1.62 -0.31; Ga 0.28 -3.01 0.74; O 1.26 -2.76 -0.76; O -3.19 -0.02 0.69; O 1.89 1.01 2.65", "its_own_atoms'_wavenumbers_cm⁻¹": [399, 259, 177], "formation_energy_eV": {"r²SCAN": -0.44, "HSE06": -0.21, "DD-PBE0": 0.38, "HISS": 0.09, "HSE06, relaxed": -0.19}, "of_which_the_images'_correction_in_r²SCAN_eV": 0.15, "to_add_for_a_free_energy_eV": {"against": "1 bar of F₂ and 0.2 bar of O₂", "100 °C": -0.07, "250 °C": -0.09, "400 °C": -0.12}}, {"charge": "−1", "starting_structures": "37, of which 17 shared their charge with a band, or had no bond to hold it and 1 trapped their charge on other atoms", "it_is": "a fluoride ion, with two electrons trapped near it", "its_anions": [{"atom": "F", "its_metals_(and_how_many_O_each_has)": "Ga at 1.86 Å (3 O), Zn at 2.35 Å (3 O), In at 2.55 Å (3 O)", "Bader_charge_e": -0.8}], "trapped_electrons": {"of_the_highest_filled_level": "In with 3 O has 20% (and gains 0.60 e), In with 4 O has 14% (and gains 0.41 e)", "closest_of_those_metals": "In–In at 2.87 Å, against 3.15 in the perfect film"}, "from_the_chosen_site_Å": 0.26, "film's_change": {"furthest_move": "O by 2.41 Å", "move_over_0.5_Å": "5 O, 2 Zn and 1 In", "bonds_broken": "5 In–O, 2 Ga–O and 2 Zn–O", "bonds_made": "1 In–O and 2 Zn–O"}, "atoms_within_3.5_Å_xyz": "F 0.00 0.00 0.00; Ga -1.62 -0.85 -0.35; Zn 1.93 -0.49 1.25; In 1.62 0.24 -1.95; O 0.73 -1.84 2.07; O -1.46 -2.54 0.39; O -2.11 -0.45 -2.08; Ga 0.35 -2.99 0.64; O 1.27 -2.70 -0.89; O 2.64 1.55 -0.59; O -3.12 -0.12 0.38; O 2.02 1.05 2.35", "its_own_atoms'_wavenumbers_cm⁻¹": [419, 190, 170], "trapped_electrons'_Kohn–Sham_level_from_the_conduction_edge_eV": {"r²SCAN": -0.13, "HSE06": -0.64, "DD-PBE0": -1.85, "HISS": -1.02, "HSE06, relaxed": -0.8}, "formation_energy_eV": {"r²SCAN": 0.21, "HSE06": -0.1, "DD-PBE0": -0.61, "HISS": -0.26, "HSE06, relaxed": -0.16}, "of_which_the_images'_correction_in_r²SCAN_eV": 0.11, "to_add_for_a_free_energy_eV": {"against": "1 bar of F₂ and 0.2 bar of O₂"}}], "between_the_charges'_forms_in_r²SCAN_Å": {"+1 and −1": 0.2}, "levels_from_the_conduction_edge_eV": {"(+1/−1)": {"r²SCAN": 0.33, "HSE06": 0.06, "DD-PBE0": -0.5, "HISS": -0.18, "HSE06, relaxed": 0.01}}, "stablest_of_these_charges_at_the_conduction_edge,_before_any_hop": {"r²SCAN": "+1", "HSE06": "+1", "DD-PBE0": "−1", "HISS": "−1", "HSE06, relaxed": "+1"}, "those_methods_agree_on_it": false, "formation_energy_of_this_site's_bare_vacancy,_before_any_settling_elsewhere,_by_charge_eV": {"+2": {"r²SCAN": 4.4, "HSE06": 4.57, "DD-PBE0": 5.83, "HISS": 5.44, "HSE06, relaxed": 4.62}, "0": {"r²SCAN": 3.92, "HSE06": 3.77, "DD-PBE0": 3.93, "HISS": 4.18, "HSE06, relaxed": 3.77}}, "energy_of_filling_it_from_½F₂,_with_electrons_at_the_conduction_edge_eV": {"from charge 0 to +1": {"r²SCAN": -4.36, "HSE06": -3.98, "DD-PBE0": -3.55, "HISS": -4.08, "HSE06, relaxed": -3.95}, "from charge +2 to +1": {"r²SCAN": -4.84, "HSE06": -4.78, "DD-PBE0": -5.45, "HISS": -5.35, "HSE06, relaxed": -4.81}}, "if_it_parts_into_that_vacancy_and_a_distant_ion": {"added_ions_compared_in_this_cell": 2, "formation_energy_of_the_lowest_at_−1_eV": {"r²SCAN": -3.69, "HSE06": -3.84, "DD-PBE0": -4.57, "HISS": -4.54, "HSE06, relaxed": -3.87}, "its_sum_with_the_neutral_vacancy's_eV": {"r²SCAN": 0.23, "HSE06": -0.07, "DD-PBE0": -0.64, "HISS": -0.36, "HSE06, relaxed": -0.1}, "that_sum_over_the_searched_form_at_−1_eV": {"r²SCAN": 0.01, "HSE06": 0.03, "DD-PBE0": -0.02, "HISS": -0.09, "HSE06, relaxed": 0.06}, "level_(+1/−1)_with_that_sum,_from_the_conduction_edge_eV": {"r²SCAN": 0.34, "HSE06": 0.07, "DD-PBE0": -0.51, "HISS": -0.23, "HSE06, relaxed": 0.04}}, "notes": ["At charge −1, in r²SCAN, the highest filled level lies over the conduction edge or within 0.3 eV of it, so in a larger cell the band may take its electrons.", "At charge −1, the film doesn't go back once the defect is undone, but in r²SCAN stays 0.46 eV over where it began.", "In r²SCAN, HSE06 and relaxed HSE06 it's a shallow donor here, unless the ion can leave its site behind, and this form at −1 is at most metastable."], "note_on_the_runs": "A run of rough relaxations has up to four, with the time of all and the steps of the longest.", "run_times": ["rough r²SCAN relaxations of a search, in our DFT code, 28 runs (168 atoms): 112 to 3,440 s each on 4 vCPUs (AMD EPYC, Intel Xeon).", "relaxations with a learned potential, and not DFT (168 atoms): 6 s on one shared H100.", "r²SCAN relaxation and single point, in our DFT code, 3 runs (168 atoms): 264 to 1,119 s each on 8 vCPUs (AMD EPYC, Intel Xeon).", "single points in HSE06, DD-PBE0, HISS, with the search for lower states, in our DFT code, 2 runs (168 atoms): 44 to 45 s each on one H100.", "HSE06 relaxation and single point, in our DFT code, 2 runs (168 atoms): 28 to 46 s each on one H100.", "r²SCAN force constants by finite differences, in our DFT code, 3 runs (168 atoms): 223 to 432 s each on 8 vCPUs (AMD EPYC, Intel Xeon).", "the molecule F₂ in each method, with its modes, in our DFT code (2 atoms): 210 s on 8 vCPUs (Intel Xeon).", "the molecule O₂ in each method, in our DFT code (2 atoms): 75 s on one H200.", "rough r²SCAN relaxations of a search, in our DFT code (168 atoms): 10 s on one H200.", "r²SCAN relaxation and single point, in our DFT code (168 atoms): 15 s on one H100.", "single points in HSE06, DD-PBE0, HISS, with the search for lower states, in our DFT code (168 atoms): 43 s on one H200.", "HSE06 relaxation and single point, in our DFT code (168 atoms): 26 s on one H200.", "single points in r²SCAN, HSE06, DD-PBE0, HISS, with the search for lower states, in our DFT code (168 atoms): 132 s on one H200.", "single points in HSE06, with the search for lower states, in our DFT code (168 atoms): 40 s on one H200."]}